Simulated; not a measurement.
{"formula": "Ti4Mn5Al", "space_group": "P4/mmm", "property": "relaxed structure and formation energy", "method": {"name": "r²SCAN", "program": "dft", "known_error": "On magnetic metals in our tests, it missed measured formation enthalpies by 0.08 eV per atom and volumes by 2% on average. Its competing phases and elements may have used any of our builds. Put on one zero, their energies agreed within 0.13 meV per atom in nine of ten, but about one magnetic run in fifty ended in another state."}, "notes": ["A learned potential took the relaxation's first steps, and DFT finished it. No distortion of lower symmetry was looked for, except any that an order of spins or orbitals brings, so the crystal may be unstable against one.", "In our tests the cohesive energies of 22 transition metals missed by 0.4 eV per atom on average, and a compound carries its elements' errors in proportion.", "The states at the Fermi level are averaged over about 0.1 eV.", "A label such as Ti1 counts that element's sites, in the structure's order.", "The formation energy is relative to ω-Ti (lower in r²SCAN than its usual form), antiferromagnetic δ-Mn (lower in r²SCAN than its usual form) and fcc Al.", "Our list of phases has no other structure of this formula, so none was compared.", "r²SCAN can give a metal moments that are too large, or that the real one lacks, and can choose the wrong order."], "caution": "Some of these results are doubtful; see the notes after them.", "values": {"formation_energy_eV_per_atom": -0.174, "energy_above_hull_meV_per_atom": 54, "cohesive_energy_eV_per_atom": 4.02, "band_gap_eV": 0.0, "states_at_fermi_level_per_eV_per_atom": 0.8, "unenhanced_sommerfeld_coefficient_mJ_per_K2_per_mol_of_atoms": 1.89, "density_g_per_cm3": 5.9, "volume_Å3_per_atom": 13.89, "magnetic_order": "ferrimagnetic", "kind_of_order_is_decided_in_this_method": false, "net_moment_μB_per_formula_unit": 6.68, "dimensions_of_bonding": 3, "is_polar": false, "nearest_neighbours_Å": {"Ti–Mn": 2.6, "Mn–Al": 2.62}, "neighbours": {"Ti1": "8 Mn at 2.63 Å and 6 Ti (1 at 2.97, 1 at 3.02 and 4 at 3.05 Å)", "Ti2": "8 Mn (4 at 2.60 and 4 at 2.64 Å), 5 Ti (1 at 2.97 and 4 at 3.05 Å) and 1 Al at 3.01 Å", "Mn1": "8 Ti at 2.63 Å and 6 Mn (2 at 3.01 and 4 at 3.05 Å)", "Mn2": "8 Ti (4 at 2.60 and 4 at 2.63 Å) and 6 Mn (1 at 2.99, 1 at 3.01 and 4 at 3.05 Å)", "Mn3": "4 Al at 2.62 Å, 4 Ti at 2.64 Å and 6 Mn (1 at 2.97, 1 at 2.99 and 4 at 3.05 Å)", "Al": "8 Mn at 2.62 Å, 2 Ti at 3.01 Å and 4 Al at 3.05 Å"}, "lowest_mixture_of_other_formulas": [{"formula": "TiMn2", "space_group": "P6_3/mmc", "share_of_atoms": 0.6, "formation_energy_eV_per_atom": -0.134, "structure_is_from": "the Materials Project"}, {"formula": "Ti2MnAl", "space_group": "F-43m", "share_of_atoms": 0.4, "formation_energy_eV_per_atom": -0.368, "structure_is_from": "the Materials Project"}], "energy_above_that_mixture_meV_per_atom": 54}, "structure": {"cell": {"a": 3.045, "c": 14.974}, "sites": [["Ti", "2g", 0, 0, 0.101], ["Ti", "2g", 0, 0, 0.299], ["Mn", "1c", 0.5, 0.5, 0], ["Mn", "2h", 0.5, 0.5, 0.2013], ["Mn", "2h", 0.5, 0.5, 0.4008], ["Al", "1b", 0, 0, 0.5]], "relaxed_in": "r²SCAN", "before_relaxation": {"source": "a calculated one from the Alexandria database", "space_group": "P4/mmm", "cell": {"a": 3.004, "c": 14.779}, "sites": [["Ti", "2g", 0, 0, 0.1001], ["Ti", "2g", 0, 0, 0.302], ["Mn", "1c", 0.5, 0.5, 0], ["Mn", "2h", 0.5, 0.5, 0.2032], ["Mn", "2h", 0.5, 0.5, 0.4013], ["Al", "1b", 0, 0, 0.5]]}}, "notes_on_the_results": {"notes": ["The hull is built from a list of measured and predicted phases of these elements, in the same method. Most of those were relaxed by a learned potential and then loosely by DFT, which in a few left the potential's cell as it was. Where a further search of such a phase's structure and magnetic order ended lower and lowers the hull, that result counts.", "The magnetic order is undecided, since the lowest states are too close to rank with confidence."]}, "run_times": {"relaxation_and_ground_state": ["The learned potential PET-OMat, first guess at the structure, which DFT may not use (10 atoms): 11 s on 4 vCPUs (AMD EPYC).", "r²SCAN single point, 9 runs (spin-polarised): from 29 s (10 atoms, 64 k-points) to 12 min (20 atoms, 128 k-points, light settings) on 4 vCPUs (AMD EPYC), summing to 21 min.", "r²SCAN single point, 5 runs (20 atoms, 128 k-points, spin-polarised, light settings): 52 s to 6.5 min each on 16 vCPUs (AMD EPYC), summing to 10 min.", "r²SCAN relaxation, 6 runs (spin-polarised): from 22 s (10 atoms, 288 k-points, 10 steps) to 88 s (20 atoms, 144 k-points, 13 steps) on 16 vCPUs (AMD EPYC), summing to 4.2 min.", "r²SCAN single point, 15 runs (light settings): from 10 s (10 atoms, 256 k-points) to 47 s (20 atoms, 128 k-points, spin-polarised) on 4 vCPUs (AMD EPYC), summing to 6.5 min.", "r²SCAN single point, 10 runs (spin-polarised): from 8 s (10 atoms, 676 k-points) to 43 s (40 atoms, 64 k-points, light settings) on 16 vCPUs (AMD EPYC), summing to 4.0 min.", "r²SCAN relaxation, 2 runs (20 atoms, spin-polarised): 5.2 min (140 k-points, 8 steps) and 5.3 min (144 k-points, 13 steps) on 16 vCPUs (AMD EPYC).", "r²SCAN single point with band energies (10 atoms, 676 k-points, bands at 162 k-points, spin-polarised): 21 s on 16 vCPUs (AMD EPYC).", "Together these used 9.6 vCPU-hours."]}}